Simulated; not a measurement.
{"formula": "Ca3O2(AsO4)", "space_group": "Cmc2_1", "property": "band gap", "method": {"name": "HSE06, without phonons or spin–orbit coupling", "program": "dft", "known_error": "We have no test on such magnets, and in our tests on 44 magnetic insulators of 3d metals HSE06 missed the measured gap by 0.7 eV on average."}, "notes": ["Whether the gap is direct is judged in the zone of the magnetic cell, which is twice as large as the crystal's primitive cell and folds its bands.", "The remaining notes are on the crystal's structure and ground state.", "r²SCAN can choose the wrong magnetic order, or give one to a crystal that really has none."], "caution": "The crystal's structure or ground state is in some doubt; see the notes after the results.", "values": {"band_gap_eV": 2.46, "gap_type": "direct", "least_direct_gap_eV": 2.46, "sizes_of_the_largest_moments_within_atomic_spheres_μB": {"O": 0.46}}, "structure": {"cell": {"a": 9.327, "b": 11.741, "c": 5.156}, "sites": [["Ca", "4a", 0, 0.1008, 0], ["Ca", "8b", 0.195, 0.3931, 0.0358], ["As", "4a", 0, 0.3054, 0.5805], ["O", "4a", 0, 0.2943, 0.2533], ["O", "4a", 0, 0.4415, 0.692], ["O", "8b", 0.1449, 0.2423, 0.7167], ["O", "8b", 0.1625, 0.0104, 0.2698]], "relaxed_in": "r²SCAN", "starting_structure": "a calculated one from the Alexandria database"}, "ground_state": {"method": "r²SCAN", "program": "dft", "energy_above_hull_meV_per_atom": 72, "band_gap_eV": 1.38, "magnetic_order": "antiferromagnetic"}, "notes_on_the_results": {"notes": ["The remaining notes are on the crystal's structure and ground state.", "In its magnetic order, a distortion strains the crystal by up to 0.4% and shifts atoms by up to 0.06 Å, which is averaged out in the structure that is given."]}, "run_times": {"this_property": ["HSE06 single point with band energies (40 atoms, 16 k-points, bands at 3 k-points, spin-polarised): 80 s on 32 vCPUs (AMD EPYC)."]}}